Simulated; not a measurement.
{"film": "amorphous In–Zn oxide (In:Zn = 1:3)", "defect": "one H in an oxygen vacancy", "method": "Plane-wave PAW DFT in VASP 6.6.1, with the potentials In_d, Ga_d_GW, Zn, O and H, at 450 eV, in a periodic amorphous cell of about 72 metal atoms, made self-consistent at the one k-point (¼, ¼, ¼). Each run begins with a rough one in PBEsol, which in a charged cell gives a BRMIX warning, as it starts from neutral atoms. Every run is a single point at a structure that r²SCAN relaxed in our DFT code, in a cell that a learned potential had quenched. A defect's structure is a minimum from a search about one site. It needn't be the lowest there, nor its charge the stable one. The cell has one defect for about 100 O, and a uniform background cancels any charge. Its O are matched to the perfect film's by the least movement, which also names any vacant site, and a distance from the defect is from the nearest of that site and its H. r²SCAN and LAK are meta-GGAs, and HSE06 is a screened hybrid. A shift is a core electron's binding energy, as XPS sees it, less its element's mean in the perfect cell. An initial-state shift has no hole, and is that of the depth of r²SCAN's 1s level, for the metals too. A shift with the hole comes from the cost in total energy of taking an electron from one atom's O 1s, In 3d, Ga 2p or Zn 2p shell and out of the cell, while the valence electrons relax, without spin, and the atoms and the other core electrons are held. That cost less the 1s level's depth is set against its mean over eight O, or two atoms of that metal, drawn at random from the perfect cell, and the difference is added to the initial-state shift. A defect's cell is aligned with the perfect one on the levels of the half of the atoms that lie furthest from the defect. The atoms described are any hydroxyl's O, the nearest metal to any H on metal and, where electrons are trapped, the nearby metal or pair of metals whose spheres gain most s electrons in r²SCAN. Beside an H, those must also match the metals that hold the electrons in our DFT code. If that leaves no O or no metal, the most changed one is added, which is that within 4 Å whose 1s level the defect moves most, up or down. In, Ga and Zn count as bonded to O within 2.65, 2.35 and 2.5 Å, and to H within 2.45, 2.2 and 2.25, and H to O within 1.3.", "film's_making": "The film is modelled by 7 cubic, periodic and stoichiometric cells of 153 atoms, with no surface and no hydrogen of their own. A learned potential cooled each from a melt, at 30 K/ps from 1,900 to 700 K, at no pressure. Most compositions were cooled more slowly, but those like this one then tend to crystallise. 3 more of this film's cells were dropped for beginning to crystallise. r²SCAN relaxed the cells to zero pressure, though a cube keeps a shear stress of about 1 GPa, and aged them: it put a vacancy (neutral, and +2) or a proton at each O, or a hydride beside each metal atom, relaxed, undid that and relaxed again, and kept any form that was over 0.04 eV lower with no O–O or metal–metal bond. A wider search can still find lower ones. A sputtered or ALD film isn't made so, and its structure may differ.", "known_errors": "An initial-state shift can have the wrong sign beside a defect: in our first 450 or so defects, r²SCAN's hole added 0.4 to 1.0 eV at a hydroxyl, and took 0.3 to 1.0 eV from a metal with trapped electrons, 0.2 ± 0.1 from a hydride's metal and 0.1 ± 0.2 from an O beside a vacancy. Beside a charged defect that was alone, with no free carriers, the shifts would be roughly 0.2 eV higher for each positive charge and lower for each negative one, which can be 100% of them, and that isn't added. The few drawn atoms leave the zero of the shifts with a hole unsure by about 0.04 eV, or 8% of a shift of 0.5 eV. In five defects' cells, a cutoff of 600 eV or four k-points moved r²SCAN's shifts by at most 0.01 eV, or 2% of their mean size. Between gases, such shifts were within about 5% of those of PySCF with all electrons, though each metal had only two or three gases. No larger cell was tried, and no second code has repeated a film.", "lab_check": "Against hydroxyls' measured O 1s shifts in eight crystalline hydroxides and oxyhydroxides, r²SCAN's were 14% (0.16 eV) off on average, mostly too small, which passes our bar of 25%. LAK's and HSE06's were 12% off. In amorphous InGaZnO₄, ZnGa₂O₄ and ZnAl₂O₄, seven separations of O 1s from a metal's line, less the same in that metal's own oxide, were 92% (0.23 eV) off in r²SCAN, which misses that bar, though the sources themselves scatter by 0.1 to 0.3 eV. The shifts of metal–metal bonds in GaSe and InSe had the right sign and were 33% too small, but are too few for a test. No shift at a vacancy or a hydride was checked.", "series": "XPS shifts: single H atoms in oxygen vacancies in amorphous In–Zn oxide (In:Zn = 1:3)", "cell": {"name": "cell 3, site 77", "atoms_with_no_defect": "In18 Zn54 O81", "side_Å": 12.39, "film's_density_g/cm³": 6.03}, "charge": "−1", "hydrogen_is": "H on metal", "metals_about_the_vacant_site_in_the_perfect_film": "InZn3", "atoms_within_4_Å_of_the_defect_or_described_below,_by_their_numbers_in_this_cell,_xyz_in_Å": "the vacant site: -0.54 -1.20 -3.25; H 152: 0.00 0.00 0.00; Zn 20: -1.96 -1.35 -3.80; Zn 52: 1.07 -0.78 0.81; Zn 36: -0.72 -0.95 -1.26; O 123: 0.87 -0.16 -2.24; Zn 46: 0.83 0.07 -4.17; In 9: -0.19 -3.29 -3.11; O 141: -1.16 1.74 -1.13; Zn 39: 0.71 1.77 -1.61; O 91: -0.31 -0.83 2.40; O 77: -2.60 -0.64 -0.46; Zn 35: -1.62 2.12 0.82; O 78: 2.29 0.55 1.52; Zn 49: 0.65 0.90 2.69; O 88: -2.29 -0.49 -5.52; O 150: -0.73 -2.89 -0.83; In 2: -2.47 -0.93 1.74; O 130: 0.74 -0.45 -6.05; O 132: 1.73 -3.09 -2.05; O 146: -0.19 2.53 2.04; O 81: -3.80 -1.34 -3.11; O 87: 1.91 2.65 -0.25; O 106: 1.96 -2.41 1.22; O 136: -2.14 -4.13 -3.83; O 89: -0.11 1.83 -4.78; In 4: 2.81 -1.37 -2.30; Zn 22: 1.03 -3.33 -0.18; Zn 23: -0.98 -1.23 5.67; O 108: 1.23 -3.82 -4.80; O 118: -2.69 1.12 2.12; In 0: 3.39 1.24 -0.15; O 138: 2.89 -0.10 -4.01; In 16: -3.22 1.19 -1.39; In 7: -2.10 1.56 -5.35; Zn 62: 0.78 -2.46 2.92; Zn 42: -3.82 -1.95 -1.27; O 100: -3.35 1.51 -3.49; Zn 21: 0.84 3.79 0.91", "about_this_form": ["A wider search in r²SCAN has since found a lower form at this site and charge.", "In r²SCAN this form's highest filled level lies over the conduction edge or within 0.3 eV of it, so in a larger cell the band may take its electrons.", "Its H is bonded as at charge +1, and metals nearby trap the two further electrons. Except in Ga-rich films with no In, such forms nearly always lie over their site's form at +1 in HSE06, even with the Fermi level at the conduction edge."], "atoms": [{"line": "O 1s of atom 141", "is": "the most changed O within 4 Å", "neighbours_(and_how_many_O_each_metal_has)": "Zn at 1.93 Å (4 O), Zn at 2.03 Å (4 O), Zn at 2.11 Å (4 O), In at 2.15 Å (5 O)", "from_the_defect_Å": 2.37, "in_the_perfect_film": "Zn at 1.92 Å (4 O), Zn at 2.04 Å (4 O), Zn at 2.06 Å (5 O), In at 2.20 Å (5 O)", "moved_from_there_Å": 0.53, "initial-state_shift_in_r²SCAN_eV": -0.23, "of_which_the_change_from_the_perfect_film_eV": -0.35, "shift_with_the_hole_eV": {"r²SCAN": -0.32, "LAK": -0.33, "HSE06": -0.32}}, {"line": "Zn 2p of atom 52", "is": "the nearest metal to an H on metal", "neighbours": "O at 1.90, 1.93 and 2.11 Å; H at 1.55 Å; nearest metal Zn at 2.55 Å", "from_the_defect_Å": 1.55, "in_the_perfect_film": "O at 1.92, 1.93, 1.95 and 1.99 Å; nearest metal Zn at 2.63 Å", "moved_from_there_Å": 0.2, "initial-state_shift_in_r²SCAN_eV": 0.88, "of_which_the_change_from_the_perfect_film_eV": 0.86, "shift_with_the_hole_eV": {"r²SCAN": 0.29, "LAK": 0.22, "HSE06": 0.25}}, {"line": "Zn 2p of atom 20", "is": "a metal with a share of the trapped electrons", "neighbours": "O at 1.95 and 1.96 Å; nearest metal In at 2.72 Å", "from_the_defect_Å": 1.53, "in_the_perfect_film": "O at 1.87, 1.91 and 1.91 Å; nearest metal Zn at 2.97 Å", "moved_from_there_Å": 0.48, "s_electrons_gained_in_r²SCAN": 0.09, "initial-state_shift_in_r²SCAN_eV": 1.14, "of_which_the_change_from_the_perfect_film_eV": 0.5, "shift_with_the_hole_eV": {"r²SCAN": 0.26, "LAK": 0.19, "HSE06": 0.23}}, {"line": "In 3d of atom 9", "is": "a metal with a share of the trapped electrons", "neighbours": "O at 2.20, 2.25, 2.26, 2.27 and 2.38 Å; nearest metal Zn at 2.72 Å", "from_the_defect_Å": 2.13, "in_the_perfect_film": "O at 2.13, 2.16, 2.22, 2.24, 2.29 and 2.32 Å; nearest metal Zn at 3.01 Å", "moved_from_there_Å": 0.16, "s_electrons_gained_in_r²SCAN": 0.08, "initial-state_shift_in_r²SCAN_eV": 0.16, "of_which_the_change_from_the_perfect_film_eV": 0.08, "shift_with_the_hole_eV": {"r²SCAN": -0.35, "LAK": -0.36, "HSE06": -0.43}}], "other_atoms_within_4_Å": {"columns": "the atom (and its neighbours), its distance from the defect in Å, its initial-state shift in r²SCAN, and the change in that from the perfect film, in eV", "rows": ["Zn 36 (3 O and 1 H, was 5 O) 1.74 0.67 0.47", "O 123 (InZn3, was In2Zn2) 2.03 0.05 0.12", "Zn 46 (4 O) 2.08 0.40 0.25", "Zn 39 (4 O) 2.50 -0.04 -0.09", "O 91 (InZn3) 2.55 -0.21 -0.33", "O 77 (In2Zn2) 2.71 0.39 0.12", "Zn 35 (4 O) 2.79 0.37 0.13", "O 78 (In2Zn2) 2.80 -0.37 0.24", "Zn 49 (4 O) 2.90 0.15 0.11", "O 88 (InZn2, was InZn3) 2.95 -0.04 -0.29", "O 150 (InZn3) 2.96 -0.28 -0.18", "In 2 (6 O) 3.16 0.15 0.16", "O 130 (In2Zn2) 3.17 0.13 0.15", "O 132 (In2Zn2) 3.19 -0.28 0.01", "O 146 (Zn4) 3.26 0.43 -0.06", "O 81 (Zn4) 3.26 0.02 -0.15", "O 87 (InZn3) 3.27 -0.38 0.15", "O 106 (InZn3) 3.33 0.14 0.23", "O 136 (In2Zn2) 3.39 -0.14 -0.32", "O 89 (In2Zn2) 3.42 0.21 -0.11", "In 4 (5 O) 3.49 0.01 0.13", "Zn 22 (4 O) 3.49 -0.23 -0.02", "Zn 23 (4 O) 3.50 0.10 -0.05", "O 108 (InZn3) 3.52 -0.14 -0.05", "O 118 (InZn3) 3.60 0.14 0.04", "In 0 (5 O, was 6 O) 3.61 -0.29 0.10", "O 138 (In2Zn2) 3.68 -0.18 -0.26", "In 16 (5 O) 3.70 0.28 -0.15", "In 7 (5 O) 3.80 0.19 -0.10", "Zn 62 (4 O) 3.90 -0.26 -0.06", "Zn 42 (4 O) 3.90 0.23 -0.09", "O 100 (In2Zn2) 3.92 0.14 -0.26", "Zn 21 (4 O) 3.99 -0.35 -0.20"]}, "initial-state_shifts_in_r²SCAN_of_the_cell's_80_O": {"mean_change_from_the_perfect_film_of_the_19_within_4_Å_eV": -0.07, "greatest_eV": {"here": 0.55, "at_the_same_sites_in_the_perfect_film": 0.54}, "number_over_+0.8_eV": {"here": 0, "at_the_same_sites_in_the_perfect_film": 0}}, "rough_addition_to_the_shifts_beside_the_defect_if_it_were_alone,_with_no_background_or_free_carriers,_as_a_point_charge_in_the_film's_calculated_static_permittivity_eV": -0.21, "mean_seconds_for_one_hole_on_16_vCPUs,_with_the_last_two_starting_from_r²SCAN's_orbitals": {"the start in PBEsol": 194, "r²SCAN": 330, "LAK": 550, "HSE06": 2126}, "run_times": ["r²SCAN ground state, with core levels and field gradients, in VASP, 2 runs (153 atoms): 362 to 506 s each on 16 vCPUs (AMD EPYC).", "single points with a core hole in r²SCAN, then LAK, then HSE06, in VASP, 4 runs (153 atoms): 2,640 to 3,790 s each on 16 vCPUs (AMD EPYC, Intel Xeon).", "LAK ground state, with core levels and field gradients, in VASP (153 atoms): 503 s on 16 vCPUs (Intel Xeon).", "HSE06 ground state, with core levels and field gradients, in VASP (153 atoms): 2,195 s on 16 vCPUs (Intel Xeon)."]}